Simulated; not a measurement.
{"formula": "LuTc2", "space_group": "P6_3/mmc", "property": "electric field gradients and quadrupole couplings", "method": {"name": "r²SCAN", "program": "dft", "known_error": "In our tests on 74 crystals, 83 quadrupole couplings of various elements lay typically 10% from the measured ones, and within 25% four times in five, though small ones can be far off."}, "notes": ["The gradients are for atoms at rest. Vzz is the tensor's principal value of largest size. A coupling is the size of eQVzz/h, for the isotope's tabulated quadrupole moment Q (Stone, IAEA, INDC(NDS)-0833, 2021). A site's number counts its element's sites in the structure's order.", "Spin–orbit coupling is left out, which can move the gradients at and beside Lu. In our tests it moved some heavy elements' by next to nothing, and Bi's in Bi₂Se₃ by over half."], "structure": {"cell": {"a": 5.285, "c": 8.74}, "sites": [["Lu", "4f", "1/3", "2/3", 0.0628], ["Tc", "2a", 0, 0, 0], ["Tc", "6h", 0.8283, 0.6566, 0.25]], "relaxed_in": "r²SCAN", "starting_structure": "a calculated one from the Materials Project"}, "values": {"sites": {"Lu": {"Vzz_1e21_V_per_m2": 0.81, "asymmetry": 0.0, "Vzz_axis": "along c (towards a neighbouring Lu)", "isotope": "175Lu", "quadrupole_coupling_size_MHz": 68.0, "highest_NQR_line_MHz": 14.6}, "Tc1": {"Vzz_1e21_V_per_m2": -8.23, "asymmetry": 0.0, "isotope": "99Tc", "quadrupole_coupling_size_MHz": 25.7, "highest_NQR_line_MHz": 4.28}, "Tc2": {"Vzz_1e21_V_per_m2": 2.29, "asymmetry": 0.8, "isotope": "99Tc", "quadrupole_coupling_size_MHz": 7.16, "highest_NQR_line_MHz": 1.13}}}, "ground_state": {"method": "r²SCAN", "program": "dft", "energy_above_hull_meV_per_atom": 0, "magnetic_order": "none"}, "notes_on_the_results": {"notes": ["At Tc1 and Tc2, a coarser mesh of k-points may change the gradient by up to a quarter, or by 0.04 × 10²¹ V/m² where it is small."]}, "run_times": {"this_property": ["r²SCAN single point with electric field gradients (12 atoms, 1,152 k-points): 19 s on 16 vCPUs (AMD EPYC).", "r²SCAN single point with electric field gradients (12 atoms, 600 k-points): 38 s on 4 vCPUs (AMD EPYC).", "Together these used 7.6 vCPU-minutes."]}}